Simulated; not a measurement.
{"formula": "PrTl", "space_group": "Pm-3m", "property": "relaxed structure and formation energy", "method": {"name": "r²SCAN", "program": "our DFT code", "known_error": "On compounds of trivalent lanthanides with 4f in the core in our tests, it missed measured volumes by 1.5% and five formation enthalpies by 0.1 eV per atom on average. Its competing phases and elements may have used one too. Put on one zero, their energies agreed within 0.13 meV per atom in nine of ten, but about one magnetic run in fifty ended in another state."}, "notes": ["A learned potential took the relaxation's first steps, and DFT finished it. No distortion of lower symmetry was looked for, except any that an order of spins or orbitals brings, so the crystal may be unstable against one.", "The values with spin–orbit coupling rest on a further run, with no atom moved. All the others leave it out. In our tests on six compounds, our DFT code and VASP differed by 0.01 eV per atom on average in the coupling's effect on the formation energy. The coupling's change in the states at the Fermi level is from a coarse mesh of k-points, which in our tests left it up to 0.06 per eV per atom off.", "The hull is built from a list of measured and predicted phases of these elements, in the same method. Most of those were relaxed by a learned potential and then loosely by DFT, which in a few left the potential's cell as it was.", "The states at the Fermi level are averaged over about 0.1 eV.", "The formation energy is relative to double hcp Pr and hcp Tl.", "Pr is calculated as trivalent, with its 4f electrons held in the core, so their moment and levels are left out. Its PAW file is pslibrary's, regenerated with an added f projector that was set by agreement with VASP.", "Holding 4f in the core leaves false steps in formation energy from one lanthanide to the next. The energy above the hull mostly cancels these steps. A frozen 4f shell overstates the lanthanides' contraction. In our r²SCAN tests against measured cells, insulators' volumes were typically 2% too large with Pr or Nd and 1 to 2% too small with Dy to Tm, against 0.5% too large with Y, La or Lu.", "Its values with spin–orbit coupling are our DFT code's without it, plus the changes that VASP finds in r²SCAN, since our DFT code can't add it with our PAW files that hold 4f electrons in the core."], "structure": {"cell": {"a": 3.917}, "sites": [["Pr", "1a", 0, 0, 0], ["Tl", "1b", 0.5, 0.5, 0.5]], "relaxed_in": "r²SCAN", "before_relaxation": {"source": "a calculated one from the Materials Project", "space_group": "Pm-3m", "cell": {"a": 3.916}, "sites": [["Pr", "1a", 0, 0, 0], ["Tl", "1b", 0.5, 0.5, 0.5]]}}, "values": {"formation_energy_eV_per_atom": -0.511, "energy_above_hull_meV_per_atom": 0, "band_gap_eV": 0.0, "states_at_fermi_level_per_eV_per_atom": 0.61, "unenhanced_sommerfeld_coefficient_mJ_per_K2_per_mol_of_atoms": 1.44, "density_g_per_cm3": 9.54, "volume_Å3_per_atom": 30.04, "magnetic_order_without_4f_moments": "none", "formation_energy_with_spin_orbit_eV_per_atom": -0.55, "band_gap_with_spin_orbit_eV": 0.0, "states_at_fermi_level_with_spin_orbit_per_eV_per_atom": 0.62, "dimensions_of_bonding": 3, "is_polar": false, "nearest_neighbours_Å": {"Pr–Tl": 3.39}, "neighbours": {"Pr": "8 Tl at 3.39 Å and 6 Pr at 3.92 Å", "Tl": "8 Pr at 3.39 Å [cube]"}, "shortest_distances_of_other_pairs_Å": {"Tl–Tl": 3.92}, "lowest_mixture_of_other_formulas": [{"formula": "Pr3Tl4", "space_group": "R-3", "share_of_atoms": 0.583, "formation_energy_eV_per_atom": -0.504, "structure_is_from": "OQMD"}, {"formula": "Pr3Tl2", "space_group": "I4/mcm", "share_of_atoms": 0.417, "formation_energy_eV_per_atom": -0.477, "structure_is_by_analogy": true}], "energy_above_that_mixture_meV_per_atom": -18}, "notes_on_the_results": {"notes": ["Another structure of this formula, one built by analogy with a form of PrGa, in space group Cmcm, is level with the crystal, and its volume is about 6% larger.", "The relaxed crystal is itself among the listed phases, one from the Materials Project, and the Materials Project or the COD lists a sample in its space group.", "No lower state came from starting with parallel or opposed spins."]}, "run_times": {"relaxation_and_ground_state": ["The learned potential PET-OMat, first guess at the structure, which DFT may not use (2 atoms): 13 s on 4 vCPUs (AMD EPYC).", "Our DFT code, r²SCAN single point, 9 runs: from 4 s (2 atoms, 11×11×11 k-mesh, light settings) to 14 s (4 atoms, 512 k-points, spin-polarised, light settings) on 4 vCPUs (AMD EPYC), summing to 67 s.", "Our DFT code, r²SCAN relaxation, 2 runs (2 atoms): 7 s (1,458 k-points, 3 steps) and 11 s (3,456 k-points, 4 steps) on 4 vCPUs (AMD EPYC).", "Our DFT code, r²SCAN single point with band energies (2 atoms, 686 k-points, bands at 140 k-points): 7 s on 4 vCPUs (AMD EPYC)."]}}